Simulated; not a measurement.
{"series": "A surface atom takes its neighbour's end group and leaves with two (the surface: bare Si(100), with buckled dimers (p(2×2)); the earlier steps: 1 × X₂; the group that moves: X; the atom: Si)", "what_changes": "the halogen X", "about": "These values are gathered from the members' own records, and the series may have further members that aren't given here. A pair of members is compared in the methods that have both. The methods disagree on it if two put it in opposite orders, each by more than any stated margin, and it's otherwise too close to tell if one is within that margin. Signs are counted likewise. A percentage is null where the mean size is within the margin. Agreement between methods doesn't show that they're right.", "quantities": [{"quantity": "the largest rise on the whole way from the reactants to the products, any desorption included, in eV", "methods_and_checks": ["Plane-wave PAW DFT on slabs in the DFT code, with no zero-point terms. A learned potential proposed the structures, r²SCAN+rVV10 converged them, and any other method is a single point on those. Against seven measured activation energies of eliminations from silanes, halodisilanes and germanes in the gas, r²SCAN+rVV10 with zero-point terms was off by 0.18 eV on average (8%), and missed our mark on the changes between like reactions (0.28 eV off, or about 100% of their mean size). On those molecules ωB97M-V (7%) and CCSD(T) (5%) met our marks. Taking SiF₂, SiCl₂, GeCl₂ or GeBr₂ out of a whole dimer on a perfect (100) terrace needed about twice the energy that their measured desorption temperatures imply (2.1 eV or 93% more, for an assumed prefactor of 10¹⁴ per second), which missed our mark, so a real face probably loses them by another route. RPBE has no dispersion term, so can put a state that dispersion binds, as it does a large adsorbed molecule, far too high. The methods' agreement is therefore also counted without it."], "members": [{"member": "F", "note": "Its own record lists a doubt.", "r²SCAN+rVV10": 4.77, "HSE06-D3(BJ)": 5.0, "rev-vdW-DF2": 4.08, "RPBE": 3.79}, {"member": "Cl", "note": "Its own record lists a doubt.", "r²SCAN+rVV10": 5.37, "HSE06-D3(BJ)": 5.75, "rev-vdW-DF2": 4.7, "RPBE": 4.18}, {"member": "Br", "note": "Its own record lists a doubt.", "r²SCAN+rVV10": 5.48, "HSE06-D3(BJ)": 5.94, "rev-vdW-DF2": 4.82, "RPBE": 4.22}, {"member": "I", "note": "Its own record lists a doubt.", "r²SCAN+rVV10": 5.69, "HSE06-D3(BJ)": 6.25, "rev-vdW-DF2": 5.03, "RPBE": 4.31}], "agreement": {"margin": 0.03, "all methods but RPBE": {"on_each_member's_sign": {"agree": 4, "disagree": 0}, "on_each_pair's_order": {"agree": 6, "disagree": 0}}, "all methods": {"on_each_member's_sign": {"agree": 4, "disagree": 0}, "on_each_pair's_order": {"agree": 6, "disagree": 0}}, "HSE06-D3(BJ) against r²SCAN+rVV10": {"on_each_member's_sign": {"agree": 4, "disagree": 0}, "on_each_pair's_order": {"agree": 6, "disagree": 0}, "mean_difference": 0.407, "mean_absolute_difference_as_percent_of_the_mean_size": 7.6, "mean_absolute_difference_in_changes_between_members_as_percent_of_their_mean_size": 37.3}, "rev-vdW-DF2 against r²SCAN+rVV10": {"on_each_member's_sign": {"agree": 4, "disagree": 0}, "on_each_pair's_order": {"agree": 6, "disagree": 0}, "mean_difference": -0.67, "mean_absolute_difference_as_percent_of_the_mean_size": 12.6, "mean_absolute_difference_in_changes_between_members_as_percent_of_their_mean_size": 3.5}, "RPBE against r²SCAN+rVV10": {"on_each_member's_sign": {"agree": 4, "disagree": 0}, "on_each_pair's_order": {"agree": 6, "disagree": 0}, "mean_difference": -1.2, "mean_absolute_difference_as_percent_of_the_mean_size": 22.6, "mean_absolute_difference_in_changes_between_members_as_percent_of_their_mean_size": 44.3}}}, {"quantity": "the reaction energy, in eV", "methods_and_checks": ["Plane-wave PAW DFT on slabs in the DFT code, with no zero-point terms. A learned potential proposed the structures, r²SCAN+rVV10 converged them, and any other method is a single point on those. Against seven measured activation energies of eliminations from silanes, halodisilanes and germanes in the gas, r²SCAN+rVV10 with zero-point terms was off by 0.18 eV on average (8%), and missed our mark on the changes between like reactions (0.28 eV off, or about 100% of their mean size). On those molecules ωB97M-V (7%) and CCSD(T) (5%) met our marks. Taking SiF₂, SiCl₂, GeCl₂ or GeBr₂ out of a whole dimer on a perfect (100) terrace needed about twice the energy that their measured desorption temperatures imply (2.1 eV or 93% more, for an assumed prefactor of 10¹⁴ per second), which missed our mark, so a real face probably loses them by another route. RPBE has no dispersion term, so can put a state that dispersion binds, as it does a large adsorbed molecule, far too high. The methods' agreement is therefore also counted without it."], "members": [{"member": "F", "note": "Its own record lists a doubt.", "r²SCAN+rVV10": 4.77, "HSE06-D3(BJ)": 5.0, "rev-vdW-DF2": 4.08, "RPBE": 3.79}, {"member": "Cl", "note": "Its own record lists a doubt.", "r²SCAN+rVV10": 5.37, "HSE06-D3(BJ)": 5.75, "rev-vdW-DF2": 4.7, "RPBE": 4.18}, {"member": "Br", "note": "Its own record lists a doubt.", "r²SCAN+rVV10": 5.48, "HSE06-D3(BJ)": 5.94, "rev-vdW-DF2": 4.82, "RPBE": 4.22}, {"member": "I", "note": "Its own record lists a doubt.", "r²SCAN+rVV10": 5.69, "HSE06-D3(BJ)": 6.25, "rev-vdW-DF2": 5.03, "RPBE": 4.31}], "agreement": {"margin": 0.03, "all methods but RPBE": {"on_each_member's_sign": {"agree": 4, "disagree": 0}, "on_each_pair's_order": {"agree": 6, "disagree": 0}}, "all methods": {"on_each_member's_sign": {"agree": 4, "disagree": 0}, "on_each_pair's_order": {"agree": 6, "disagree": 0}}, "HSE06-D3(BJ) against r²SCAN+rVV10": {"on_each_member's_sign": {"agree": 4, "disagree": 0}, "on_each_pair's_order": {"agree": 6, "disagree": 0}, "mean_difference": 0.407, "mean_absolute_difference_as_percent_of_the_mean_size": 7.6, "mean_absolute_difference_in_changes_between_members_as_percent_of_their_mean_size": 37.3}, "rev-vdW-DF2 against r²SCAN+rVV10": {"on_each_member's_sign": {"agree": 4, "disagree": 0}, "on_each_pair's_order": {"agree": 6, "disagree": 0}, "mean_difference": -0.67, "mean_absolute_difference_as_percent_of_the_mean_size": 12.6, "mean_absolute_difference_in_changes_between_members_as_percent_of_their_mean_size": 3.5}, "RPBE against r²SCAN+rVV10": {"on_each_member's_sign": {"agree": 4, "disagree": 0}, "on_each_pair's_order": {"agree": 6, "disagree": 0}, "mean_difference": -1.2, "mean_absolute_difference_as_percent_of_the_mean_size": 22.6, "mean_absolute_difference_in_changes_between_members_as_percent_of_their_mean_size": 44.3}}}]}